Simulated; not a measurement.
{"material": "amorphous SiO₂/largely crystalline HfO₂ with an oxide layer of 75% Ce and 25% Sc", "family": "dipole layers between amorphous silica and largely crystalline hafnia", "design": {"dopant": "Ce", "codopant": "Sc", "share": 25}, "added_cations_1e14_per_cm2": {"Ce": 5.44, "Sc": 1.81}, "method": "Learned potentials made this structure. NEP89 quenched the two films, and PET-MAD relaxed them, and then, with every mass set to 25 u, melted the middle of the stack at 5000 K, held it at 3200 K for 4.5 ps, cooled it to 1400 K in 9 ps and then to 100 K, and relaxed it. r²SCAN at 500 eV (PAW, Γ point, dipole correction) then relaxed it for up to 12 steps, towards 0.12 eV/Å. Atoms tagged 0 stayed where the potentials put them, and those tagged 2 moved as one body. The undoped stacks' and crystalline oxides' values were calculated beforehand in the DFT code, with the same PAW files. A threshold shift is the vacuum step of a blank, which is the same stack with a layer of HfO₂, less this stack's.", "check_against_measurements": "This method missed its check: for six elements, differences between mean shifts were 0.32 V off, where 0.25 was allowed and predicting no change gives 0.44. That supports a large change's direction, and not its size. The other quantities are unchecked. No measured shift was compared for Ce. Measured with Sc alone, in other stacks: −0.05 V for a whole film of its oxide, with fixed charge taken out (Adachi et al., ECS Transactions 11(4), 157, 2007).", "limits": "There is no silicon channel, gate metal or fixed charge, and the layer was put at the interface by hand. The potentials have no explicit long-range electrostatics. PET-MAD's energies favour large dipoles more than r²SCAN's do, so it probably exaggerates differences between layers. The slab's free faces can set its gap. The melt's height is fixed by an assumed volume for each oxide, which the added thickness mostly repeats.", "note": "This is one small glass. Its step scatters from glass to glass by 0.6 to 1.2 V, depending on the layer, so only the mean of many is a prediction. A state's shares are as the DFT code divides it among the atoms, and another division would give other shares.", "zero_of_the_shifts": "The blank only adds HfO₂ to HfO₂, which should shift nothing, yet its vacuum step lies 0.26 ± 0.05 V from that of the stack with no layer, for an unknown cause. So the zero of these shifts is unsure by about that much, and those from the blank were mostly more negative than the measured ones.", "threshold_shift_of_all_cells_V": {"mean": -0.376, "standard_error": 0.057, "cells": 125, "mean_from_the_stack_with_no_layer": -0.111}, "r2SCAN": {"vacuum_step_hafnia_less_silica_eV": -0.842, "slab_gap_eV": 1.425, "highest_filled_state_shares": {"Si": 0.0, "O": 0.92, "Hf": 0.04, "Ce": 0.03, "Sc": 0.0}, "lowest_empty_state_shares": {"Si": 0.0, "O": 0.04, "Hf": 0.0, "Ce": 0.96, "Sc": 0.0}, "threshold_shift_V": -1.18, "largest_force_left_eV_per_angstrom": 0.61, "dopants": {"Ce": {"effective_coordination_number": 4.87, "oxygen_bond_angstrom": 2.217, "share_of_its_oxygens_on_Si": 0.44, "share_of_its_oxygens_on_Hf": 0.52}, "Sc": {"effective_coordination_number": 6.37, "oxygen_bond_angstrom": 2.154, "share_of_its_oxygens_on_Si": 0.08, "share_of_its_oxygens_on_Hf": 0.92}}, "Si_O_Si_bridges": 42, "oxygens_on_one_Si": 12, "O_O_bonds": 0}, "structure_from_the_learned_potentials": {"cell_angstrom": [10.5, 10.5, 29.0], "elements": "Si O O Si O O Si O O O O O O O O O O O Si Si O Si O O O O Si Si O O Si O O Si Si O Si O Si Si O O O O Si Si O O O O O O O Si Si O O O Si Si Si O O Si O O O Si O O O Si O Hf Hf O Hf O O O Hf O O Hf O O O O O O Hf Hf Hf O O O O Hf O Hf Hf O O Hf Hf O O Hf O Hf Hf O Hf O Hf O Hf O O O O O Hf O O Hf O O O Hf O O O O O O O O O O O Hf O Hf O Ce O O O Sc Ce O O O O Ce Ce O O O O O Ce O Sc O Ce", "tags": "11011001011100100110111101100100010001010000011110010010001101101000101011122212211221222112121122221112122112222112111122112212112121122122111211111111111111111111111", "positions_angstrom": [[3.854, 9.643, 11.342], [3.624, 6.662, 9.646], [6.627, 9.704, 5.267], [9.031, 1.467, 11.736], [10.11, 5.53, 10.772], [6.718, 4.893, 7.46], [4.509, 2.993, 8.174], [5.874, 2.962, 9.064], [7.6, 8.615, 7.558], [7.562, 0.877, 11.334], [6.934, 3.856, 16.683], [6.856, 9.058, 10.263], [5.556, 5.339, 5.123], [1.045, 4.351, 5.784], [4.011, 9.817, 9.75], [8.348, 3.036, 8.124], [1.243, 9.675, 5.398], [7.668, 4.742, 9.945], [3.577, 6.551, 11.252], [0.204, 8.68, 6.174], [2.795, 10.498, 12.19], [6.87, 9.943, 11.655], [3.114, 3.878, 16.12], [4.973, 5.972, 11.885], [4.457, 6.346, 7.243], [8.804, 2.344, 13.124], [6.338, 5.922, 12.792], [7.862, 9.688, 6.343], [9.864, 2.401, 6.087], [2.227, 5.726, 11.626], [4.021, 10.445, 8.283], [7.293, 3.114, 5.675], [2.915, 6.08, 5.15], [0.527, 2.411, 9.592], [3.371, 5.82, 8.306], [4.822, 3.277, 6.594], [7.117, 3.914, 8.704], [0.81, 0.824, 9.257], [1.555, 5.878, 6.04], [8.559, 5.957, 10.528], [3.652, 4.265, 8.723], [3.831, 10.454, 5.163], [1.917, 5.953, 7.621], [3.85, 1.557, 8.373], [6.113, 4.17, 6.122], [0.908, 4.756, 11.473], [8.536, 7.211, 9.533], [4.434, 8.742, 15.709], [5.272, 10.044, 12.043], [1.891, 1.73, 6.016], [5.171, 9.845, 7.302], [1.342, 3.44, 10.594], [8.015, 0.734, 6.832], [0.844, 2.901, 6.52], [3.919, 8.378, 17.204], [9.223, 9.119, 5.665], [2.683, 10.059, 7.448], [0.941, 3.118, 8.134], [0.244, 9.773, 9.182], [7.999, 8.693, 9.155], [2.395, 0.167, 5.961], [7.733, 9.104, 18.009], [3.43, 8.098, 11.765], [8.362, 2.306, 6.653], [0.946, 8.907, 10.331], [4.749, 7.971, 5.244], [0.517, 7.113, 5.782], [4.431, 6.442, 5.629], [9.124, 9.835, 9.42], [0.293, 8.938, 7.781], [9.614, 2.319, 10.461], [5.069, 9.499, 5.702], [8.969, 5.448, 18.699], [6.18, 2.108, 19.753], [9.243, 1.428, 15.004], [3.73, 9.114, 22.057], [4.847, 7.365, 22.346], [6.212, 0.362, 23.818], [2.218, 0.113, 19.89], [3.728, 5.619, 22.058], [4.845, 0.364, 22.343], [3.715, 6.781, 17.504], [5.86, 5.689, 18.5], [7.511, 9.108, 23.447], [3.73, 2.116, 22.056], [10.254, 7.444, 20.196], [8.98, 5.611, 22.058], [6.256, 2.108, 21.86], [8.655, 0.358, 23.869], [4.993, 7.498, 20.3], [2.084, 5.512, 16.81], [2.262, 9.112, 23.451], [0.758, 5.653, 19.662], [3.406, 3.866, 23.87], [9.155, 3.509, 15.438], [5.115, 3.986, 20.256], [8.655, 3.857, 23.868], [4.845, 3.867, 22.344], [8.66, 7.36, 23.875], [7.507, 2.108, 23.444], [1.704, 2.459, 16.679], [6.394, 6.997, 13.996], [2.451, 4.879, 18.872], [2.259, 2.115, 23.446], [6.353, 9.063, 19.668], [0.963, 3.865, 23.82], [8.982, 9.108, 22.057], [1.332, 8.842, 19.602], [7.594, 7.368, 19.829], [10.099, 7.36, 22.349], [10.095, 3.86, 22.345], [1.01, 9.103, 21.867], [7.51, 5.609, 23.447], [10.143, 0.379, 20.19], [8.963, 0.29, 18.372], [3.411, 7.367, 23.877], [1.002, 1.881, 19.795], [0.625, 1.521, 15.289], [7.711, 3.342, 19.355], [4.983, 0.355, 20.22], [6.258, 9.106, 21.863], [6.218, 7.36, 23.82], [4.101, 5.908, 19.439], [10.156, 7.931, 13.763], [6.213, 3.863, 23.818], [2.259, 5.615, 23.45], [4.965, 9.17, 18.185], [1.006, 2.108, 21.862], [0.594, 4.162, 17.017], [9.035, 7.49, 18.323], [6.257, 5.61, 21.862], [2.501, 2.17, 18.511], [1.008, 5.609, 21.864], [0.125, 3.784, 20.228], [10.409, 1.881, 18.078], [3.406, 0.366, 23.868], [8.979, 2.107, 22.054], [6.715, 4.491, 13.445], [0.968, 7.359, 23.825], [0.964, 0.364, 23.819], [7.451, 0.462, 19.686], [7.161, 5.313, 19.822], [0.656, 6.764, 17.857], [10.096, 0.359, 22.345], [7.562, 9.334, 12.969], [0.85, 9.128, 12.485], [1.702, 6.709, 15.323], [5.543, 1.176, 14.726], [10.312, 9.208, 18.129], [8.908, 3.559, 17.533], [0.513, 8.323, 15.799], [5.239, 1.85, 18.036], [2.516, 9.126, 17.676], [2.349, 7.163, 19.972], [7.78, 6.252, 11.945], [7.574, 8.511, 14.949], [5.37, 2.884, 16.094], [10.06, 0.334, 12.262], [8.296, 1.498, 16.846], [1.797, 9.479, 14.477], [9.122, 9.935, 15.364], [3.294, 1.099, 16.246], [3.837, 10.484, 14.501], [8.858, 7.28, 16.255], [3.69, 0.473, 18.497], [0.361, 4.425, 12.951], [8.918, 4.622, 13.789]]}, "structure_after_r2SCAN": {"cell_angstrom": [10.5, 10.5, 29.0], "elements": "Si O O Si O O Si O O O O O O O O O O O Si Si O Si O O O O Si Si O O Si O O Si Si O Si O Si Si O O O O Si Si O O O O O O O Si Si O O O Si Si Si O O Si O O O Si O O O Si O Hf Hf O Hf O O O Hf O O Hf O O O O O O Hf Hf Hf O O O O Hf O Hf Hf O O Hf Hf O O Hf O Hf Hf O Hf O Hf O Hf O O O O O Hf O O Hf O O O Hf O O O O O O O O O O O Hf O Hf O Ce O O O Sc Ce O O O O Ce Ce O O O O O Ce O Sc O Ce", "tags": "11011001011100100110111101100100010001010000011110010010001101101000101011122212211221222112121122221112122112222112111122112212112121122122111211111111111111111111111", "positions_angstrom": [[3.866, 9.631, 11.258], [3.654, 6.651, 9.652], [6.627, 9.704, 5.267], [8.878, 1.69, 11.739], [10.174, 5.562, 10.566], [6.718, 4.893, 7.46], [4.509, 2.993, 8.174], [5.876, 2.957, 9.054], [7.6, 8.615, 7.558], [7.498, 0.957, 11.267], [7.748, 4.135, 15.89], [6.832, 9.105, 10.219], [5.556, 5.339, 5.123], [1.045, 4.351, 5.784], [4.075, 9.74, 9.69], [8.348, 3.036, 8.124], [1.243, 9.675, 5.398], [7.665, 4.707, 9.958], [3.576, 6.577, 11.264], [0.204, 8.68, 6.174], [2.833, 10.63, 11.955], [6.877, 9.995, 11.596], [3.488, 3.731, 15.595], [5.0, 6.116, 11.949], [4.457, 6.346, 7.243], [8.598, 2.615, 13.06], [6.361, 5.911, 12.845], [7.862, 9.688, 6.343], [9.864, 2.401, 6.087], [2.252, 5.707, 11.605], [4.021, 10.445, 8.283], [7.293, 3.114, 5.675], [2.915, 6.08, 5.15], [0.502, 2.444, 9.598], [3.371, 5.82, 8.306], [4.822, 3.277, 6.594], [7.117, 3.914, 8.704], [0.771, 0.843, 9.284], [1.555, 5.878, 6.04], [8.583, 5.903, 10.531], [3.652, 4.265, 8.723], [3.831, 10.454, 5.163], [1.917, 5.953, 7.621], [3.85, 1.557, 8.373], [6.113, 4.17, 6.122], [0.874, 4.815, 11.443], [8.443, 7.186, 9.572], [4.718, 8.758, 15.192], [5.278, 10.022, 11.998], [1.891, 1.73, 6.016], [5.171, 9.845, 7.302], [1.309, 3.434, 10.636], [8.015, 0.734, 6.832], [0.844, 2.901, 6.52], [4.254, 8.287, 16.67], [9.223, 9.119, 5.665], [2.683, 10.059, 7.448], [0.941, 3.118, 8.134], [0.25, 9.782, 9.158], [7.988, 8.674, 9.156], [2.395, 0.167, 5.961], [8.032, 8.862, 17.326], [3.384, 8.139, 11.724], [8.362, 2.306, 6.653], [1.019, 8.932, 10.271], [4.749, 7.971, 5.244], [0.517, 7.113, 5.782], [4.431, 6.442, 5.629], [9.144, 9.784, 9.467], [0.293, 8.938, 7.781], [9.563, 2.362, 10.424], [5.069, 9.499, 5.702], [9.397, 5.311, 18.237], [6.612, 1.964, 19.172], [9.756, 1.442, 14.544], [4.147, 8.964, 21.494], [5.265, 7.216, 21.783], [6.63, 0.213, 23.256], [2.604, -0.028, 19.322], [4.146, 5.469, 21.495], [5.262, 0.214, 21.781], [4.174, 6.663, 16.945], [6.301, 5.489, 17.908], [7.928, 8.958, 22.884], [4.147, 1.967, 21.493], [10.668, 7.254, 19.656], [9.398, 5.462, 21.495], [6.674, 1.959, 21.297], [9.072, 0.208, 23.306], [5.421, 7.366, 19.73], [2.561, 5.384, 16.318], [2.68, 8.963, 22.888], [1.18, 5.451, 19.086], [3.823, 3.716, 23.307], [9.987, 3.376, 15.155], [5.57, 3.862, 19.706], [9.072, 3.707, 23.305], [5.262, 3.717, 21.781], [9.077, 7.21, 23.312], [7.925, 1.958, 22.882], [2.052, 2.357, 16.208], [6.722, 6.966, 14.037], [2.938, 4.762, 18.378], [2.677, 1.965, 22.883], [6.714, 8.939, 19.097], [1.381, 3.715, 23.257], [9.399, 8.958, 21.494], [1.73, 8.676, 19.097], [7.976, 7.252, 19.309], [10.516, 7.21, 21.786], [10.512, 3.71, 21.782], [1.428, 8.953, 21.304], [7.928, 5.459, 22.884], [10.49, 0.224, 19.593], [9.322, 0.122, 17.599], [3.829, 7.217, 23.314], [1.346, 1.692, 19.255], [1.221, 1.491, 14.565], [8.126, 3.218, 18.819], [5.415, 0.246, 19.657], [6.676, 8.956, 21.3], [6.635, 7.21, 23.257], [4.542, 5.772, 18.902], [10.236, 8.098, 13.518], [6.631, 3.713, 23.255], [2.677, 5.465, 22.887], [5.281, 9.083, 17.661], [1.424, 1.958, 21.299], [1.074, 4.098, 16.861], [9.406, 7.316, 17.871], [6.675, 5.46, 21.299], [2.875, 2.144, 18.08], [1.425, 5.459, 21.301], [0.479, 3.598, 19.645], [10.844, 1.637, 17.408], [3.823, 0.216, 23.306], [9.397, 1.958, 21.491], [6.474, 4.456, 13.541], [1.386, 7.21, 23.262], [1.382, 0.215, 23.256], [7.831, 0.294, 18.947], [7.554, 5.158, 19.307], [1.082, 6.633, 17.327], [10.513, 0.209, 21.782], [7.639, 9.41, 12.877], [0.843, 9.38, 12.358], [2.103, 6.542, 14.823], [5.594, 1.497, 14.372], [10.657, 8.996, 17.658], [9.475, 3.444, 17.168], [0.968, 8.141, 15.52], [5.623, 1.927, 17.459], [2.795, 8.874, 17.14], [2.775, 7.026, 19.432], [7.845, 6.08, 11.995], [7.979, 8.536, 14.828], [5.911, 3.146, 15.572], [9.905, 0.665, 12.536], [8.542, 1.564, 16.338], [2.09, 9.344, 14.142], [9.645, 10.004, 15.399], [3.453, 0.822, 16.029], [3.969, 10.581, 14.178], [9.226, 6.998, 15.783], [4.072, 0.474, 18.002], [0.197, 4.64, 12.884], [8.874, 4.74, 14.072]]}, "run_times": ["melt and quench of 2 cells with the learned potential PET-MAD, 64 runs (167 atoms): 2,553 to 7,236 s each on 4 vCPUs (AMD EPYC, Intel Xeon).", "r²SCAN relaxation, 128 runs (167 atoms): 514 to 8,829 s each on 16 vCPUs (AMD EPYC, Intel Xeon).", "HSE06 single point, 4 runs (167 atoms): 463 to 1,348 s each on 16 vCPUs (AMD EPYC, Intel Xeon)."]}